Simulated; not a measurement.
{"formula": "Mn2O3Br", "space_group": "Pnma", "property": "electric field gradients and quadrupole couplings", "method": {"name": "r²SCAN+U (U = 1.7 eV on Mn)", "program": "dft", "known_error": "In our tests on 74 crystals, none a known magnet or with a U, 83 quadrupole couplings lay typically 10% from the measured ones, but small ones can be far off, and in four salts with nearly degenerate d orbitals Fe's Mössbauer splittings were mostly 1.6 to 3 times too large."}, "notes": ["The gradients are for atoms at rest. Vzz is the tensor's principal value of largest size. A coupling is the size of eQVzz/h, for the isotope's tabulated quadrupole moment Q (Stone, IAEA, INDC(NDS)-0833, 2021). A site's number counts its element's sites in the structure's order.", "The gradients are those of the magnetic state, whose order, uneven filling of the orbitals or slight distortion can give a site a gradient or an asymmetry that the structure's symmetry forbids. Where it makes a site's atoms differ, the largest is given. An NQR line leaves out the hyperfine field of that order, which would split it.", "The remaining notes are on the crystal's structure and ground state.", "In our tests on oxides, the gap in r²SCAN with a U missed measured ones by 0.5 eV on average, and was about as often too wide as too narrow.", "r²SCAN+U can choose the wrong magnetic order, or give one to a crystal that really has none."], "caution": "The crystal's structure or ground state is in some doubt; see the notes after the results.", "structure": {"cell": {"a": 5.851, "b": 6.703, "c": 8.382}, "sites": [["Mn", "4a", 0, 0, 0], ["Mn", "4c", 0.1761, 0.25, 0.2492], ["O", "4c", 0.1704, 0.25, 0.0245], ["O", "8d", 0.0667, 0.5652, 0.7776], ["Br", "4c", 0.1457, 0.25, 0.5443]], "relaxed_in": "r²SCAN+U (U = 1.7 eV on Mn)", "starting_structure": "a calculated one from the Materials Project"}, "values": {"sites": {"Mn1": {"Vzz_1e21_V_per_m2": -3.61, "asymmetry": 0.52, "isotope": "55Mn", "quadrupole_coupling_size_MHz": 28.8, "highest_NQR_line_MHz": 8.25}, "Mn2": {"Vzz_1e21_V_per_m2": -3.14, "asymmetry": 0.6, "isotope": "55Mn", "quadrupole_coupling_size_MHz": 25.1, "highest_NQR_line_MHz": 7.09}, "O1": {"Vzz_1e21_V_per_m2": -6.21, "asymmetry": 0.26, "isotope": "17O", "quadrupole_coupling_size_MHz": 3.84, "highest_NQR_line_MHz": 1.14}, "O2": {"Vzz_1e21_V_per_m2": -5.69, "asymmetry": 0.28, "isotope": "17O", "quadrupole_coupling_size_MHz": 3.52, "highest_NQR_line_MHz": 1.04}, "Br": {"Vzz_1e21_V_per_m2": 21.6, "asymmetry": 0.04, "Vzz_axis": "along c (towards a neighbouring Mn)", "isotope": "79Br", "quadrupole_coupling_size_MHz": 161, "highest_NQR_line_MHz": 80.7}}}, "ground_state": {"method": "r²SCAN+U", "program": "dft", "energy_above_hull_meV_per_atom": 155, "magnetic_order": "antiferromagnetic"}, "notes_on_the_results": {"notes": ["Among the atoms of Br, Vzz lies along 2 different directions.", "By Löwdin's projections, Br's p orbital along the axis of Vzz holds 1.65 electrons, and the two across it 1.84 each on average. These counts move charge from anions to cations, so they compare only between sites with like neighbours, and to about 0.03 electron. In our tests an imbalance of under 0.2 electron followed the gradient poorly.", "The remaining notes are on the crystal's structure and ground state.", "The electrons with a U may settle in several states, and this is the lowest that a search found in this cell."]}, "run_times": {"this_property": ["r²SCAN+U single point with electric field gradients (24 atoms, 120 k-points, spin-polarised): 40 s on 16 vCPUs (AMD EPYC).", "r²SCAN+U single point (24 atoms, 120 k-points, spin-polarised): 66 s on 16 vCPUs (AMD EPYC).", "Together these used 28 vCPU-minutes."]}}